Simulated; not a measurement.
{"formula": "Lu2O2(O2)", "space_group": "C2/m", "property": "point defect", "of": {"defect": "N on O's site", "site": ["O", "4i", 0.4042, 0, 0.5478]}, "method": {"name": "r²SCAN supercell at one k-point, searched from several starting structures in PBEsol, corrected for its size, and set against HSE06's band edges", "program": "VASP 6.6.1, with our DFT code for the band edges and the permittivity, and pydefect 0.10.1 for the correction", "known_error": "Twenty-four acceptors' levels were 0.26 eV from measured ones on average, and mostly too deep; formation energies were 0.5 eV off for Schottky and Frenkel pairs, nearly all in halides, and a like calculation of neutral oxygen vacancies was 0.8 eV off."}, "notes": ["Charges from +1 to −1 were calculated, in a supercell of 72 atoms whose images lie 9.5 Å apart. There, at one mean-value k-point, away from Γ, VASP relaxed eleven defect structures with PBEsol, and then, with r²SCAN, the best at each charge that the defect held. A relaxation stops, often at its first step in the second functional, once it is predicted to gain under 4 meV more in the first or 8 meV in the second, and that gain is counted. One that runs out of steps may have up to 50 meV left. The size correction (after Kumagai and Oba) uses a static permittivity of 10.1 to 11.4 by axis. Of two sites it is on the one that is lowest at a charge of −1, by 1.63 eV in PBEsol. Its other charges were started only there, and on another site its levels may differ.", "Each charge's spin was chosen at a k-point that splits degenerate levels, and in PBEsol unless another came close there, so a higher one may be the true one. Only the nearest neighbours are listed, so longer bonds may be left out. HSE06 often makes so wide a gap too narrow, by a few tenths of an eV or, in the widest, by over 2 eV, so levels may lie further from one edge or both than is given, and one just inside the true gap may be missed. The edges' error also passes into the formation energies of charged states, and of those with a shallow or localised carrier.", "The remaining notes are on the crystal's structure and ground state.", "The gap in r²SCAN is typically 20 to 30% too narrow, by our tests."], "caution": "Some of these results are doubtful; see the notes after them.", "structure": {"cell": {"a": 6.762, "b": 3.577, "c": 6.035, "beta": 95.77}, "sites": [["Lu", "4i", 0.1795, 0, 0.2278], ["O", "4i", 0.1454, 0, 0.8535], ["O", "4i", 0.4042, 0, 0.5478]], "relaxed_in": "r²SCAN", "starting_structure": "a calculated one from the Alexandria database"}, "values": {"host_band_gap_eV": 5.93, "stable_charges": [1, 0, -1], "transition_levels": [{"charges": "+1/0", "above_valence_band_eV": 2.02, "below_conduction_band_eV": 3.91}, {"charges": "0/-1", "above_valence_band_eV": 2.68, "below_conduction_band_eV": 3.25}], "formation_energy_with_fermi_level_at_valence_band_top_eV": {"+1": 2.25, "0": 4.28, "-1": 6.96}, "formation_energy_with_fermi_level_in_mid_gap_eV": 3.99, "growth_for_these_energies": {"chemical_potentials_from_elements_at_0_K_eV": {"N": -1.1, "O": 0.0}, "in_equilibrium_with": ["the phases into which the crystal would decompose, in its place", "solid Lu₂O₃ from the Materials Project", "solid Lu(NO₃)₃ (structure by analogy)"]}, "unpaired_electrons": {"+1": 2, "0": 1, "-1": 0}, "capture_of_a_carrier": {"charge_before": 0, "captures": "electron", "zero_phonon_line_eV": 3.25, "relaxation_energy_eV": 1.08, "mean_phonon_energy_meV": 85, "huang_rhys_factor": 12.7, "classical_barrier_to_nonradiative_capture_eV": 1.09, "emission_peak_if_radiative_eV": 2.17, "emission_width_at_300_K_eV": 0.74}}, "ground_state": {"method": "r²SCAN", "program": "our DFT code", "energy_above_hull_meV_per_atom": 25, "magnetic_order": "none"}, "notes_on_the_results": {"notes": ["Aligned by the mean electrostatic potential, HSE06's valence-band top lies 0.93 eV below r²SCAN's, and its conduction-band bottom 0.72 eV above r²SCAN's, whose gap is 4.28 eV with the supercell's settings. Unless it is said below, a deep level stays put while those edges move, so its depth changes by that edge's shift.", "At a charge of −1, it has 1 O at 1.50 Å, where O had 1 O at 1.47 Å. At a charge of 0, with one unpaired electron and 59% of the atoms' spin on one N, it has 1 O at 1.37 Å, where O had 1 O at 1.47 Å. At a charge of +1, with two unpaired electrons and 83% of the atoms' spin on one N and one O, it has 1 O at 1.27 Å, where O had 1 O at 1.47 Å.", "By these energies the crystal can't form from O₂ at 1000 K and 1 bar (−1.10 eV for O), so, of the growths that its competing phases allow, the one that needs the least of that gas is taken, whether or not it is the best. These energies put the crystal 20 meV per atom above its competing phases of other formulas, which is within the functional's error, so it is taken as level with them, which narrows the chemical potentials' range or fixes them.", "At a charge of 0 the defect can capture an electron from the conduction-band bottom, which frees 3.25 eV. The atoms then move, by 3.0 amu^½ Å in mass-weighted distance, and give 1.08 eV to phonons, so the emission peaks at 2.17 eV. Of that relaxation, 0.32 eV is the correction for the cell's size, mostly for the ions' polarisation beyond it. The motion and its forces are only those within the cell. By the forces that set off that motion, the phonons' mean energy is 85 meV, and so the Huang–Rhys factor is 13. That makes the band 0.71 eV wide at half its height in the cold, and 0.74 eV at 300 K. The two states' parabolas cross 1.1 eV up, which is the classical barrier to capture without light. Any error in HSE06's gap passes into these energies. Stiff modes rule the phonons' mean energy, so the Huang–Rhys factor is a lower bound. The electron is taken from its band's edge, though by this method it first traps itself in this crystal, by 2.67 eV, which would lower the zero-phonon line by as much. In our tests in GaN, this method's emission peaks were 0.15 to 0.9 eV too low."]}, "run_times": {"this_property": ["Our DFT code, r²SCAN single point (6 atoms, 128 k-points): 6 s on 4 vCPUs (AMD EPYC).", "Our DFT code, HSE06 single point with band energies (6 atoms, 81 k-points, bands at 8 k-points): 38 s on 16 vCPUs (Intel Xeon).", "Our DFT code, r²SCAN single point with band energies (6 atoms, 256 k-points, bands at 4 k-points): 7 s on 4 vCPUs (Intel Xeon Platinum 8488C).", "Our DFT code, r²SCAN DFPT Γ-point phonons, permittivity and Born charges with their ground state (6 atoms, 128 k-points, further k-points of its own for the field's response): 11 s on 16 vCPUs (AMD EPYC).", "pydefect, finite-size charge corrections, 12 runs: 2 to 3 s each on 4 vCPUs, summing to 27 s.", "Its runs, timed or not, include those on the perfect crystal, and any on an element, but not those behind its hull of competing phases."]}}